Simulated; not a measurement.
{"molecule": "Mo(NtBu)2Cl", "what": "The cross section and rate for the ionisation of bis(tert-butylimido)chloromolybdenum by electrons, with its polarisability, in the gas", "formula": "C8H18ClMoN2", "ligands": {"NtBu": "tert-butylimido"}, "about": "Each species is calculated as one molecule in vacuum, in its lowest form found. Molecules are chosen to fill series, and some have never been made.", "series": ["The ions of Mo(NtBu)2X, in the gas", "The ions of Mo(NtBu)ₙCl, in the gas", "The ions of Mo(NtBu)2Clₙ, in the gas"], "method": {"structure": "The lowest form found of the neutral, a doublet, from starts that the learned potential OrbMol-v2 proposed. It was relaxed in ωB97X-D3(BJ), in PySCF.", "cross_section": "The binary-encounter-Bethe (BEB) model of Kim and Rudd (Phys. Rev. A 50, 3954), a formula with no fitted constant, on the binding and kinetic energies of Hartree–Fock orbitals from PySCF 2.15.1. Those are in def2-TZVP. The level with the largest share (61%) of the orbital that ωB97X-D3(BJ)'s ion lacks is moved to ωB97M-V's vertical ionisation energy, as is any that lies above that, and the others keep Hartree–Fock's energies, which are often too deep. The rates depend strongly on those levels, so they're rougher than the peak. It's the total over all the ions that a collision gives, but leaves out excitation followed by autoionisation. Orbitals of like energies are listed together. Atoms beyond Ne have that basis uncontracted, and SBKJC core potentials, after Huo and Kim (Chem. Phys. Lett. 319, 576). Ionisation from those cores is left out.", "on_G₀W₀'s_levels": "The same sum, on ωB97X-D3(BJ)'s orbitals in that basis, with their binding energies from PySCF's G₀W₀ (density-fitted, by analytic continuation), and with no level moved. Each estimates a band of the photoelectron spectrum, without spin–orbit coupling, though beyond about 20 eV a real band often breaks up into satellites. Levels that DFT puts deeper than 40 eV only keep DFT's energies, and are marked so. A level's make-up is Löwdin's, in the free atoms' orbitals. Each spin has levels of its own, which only roughly stand for the ion's multiplets.", "dipole_and_polarisability": "ωB97M-V without its VV10 term, in PySCF, with all electrons in x2c-TZVPPall and diffuse functions. The polarisability is the electronic part alone, from the dipole in small static fields."}, "checks_against_measurements": ["On 1 measured peak cross section of a transition metal's compound, BEB on Hartree–Fock's levels is off by 0.30 Å² (2.0%), but that is too few to judge. BEB on G₀W₀'s levels is off by 9.7%.", "The rates, and the cross sections away from the peak, aren't checked.", "On 23 measured first photoelectron bands of transition metals' compounds (mostly closed shells), G₀W₀ is off by a mean of 0.25 eV (2.6%) and at most 0.7 eV, which passes the limit of 5% that was set beforehand. Their deeper levels aren't checked.", "On 16 measured polarisabilities (of hydrides, halides, three metallocenes and OsO4), ωB97M-V is off by a mean of 0.31 Å³ (3.6%), which passes the limit of 6% that was set beforehand, as do its trends. It had no case like this one, so this counts as unchecked."], "doubts": ["Some of these results are doubtful; see the notes after them."], "vertical_ionisation_energy_eV": {"ωB97M-V": 7.84, "PBE0-D3(BJ)": 7.74, "r²SCAN-D4": 7.64, "B2GP-PLYP-D3(BJ)": 7.39}, "Hartree–Fock_orbitals_[binding_eV,kinetic_eV,electrons]": [[9.3, 41.1, 2, "moved to the ionisation energy"], [10.5, 41.8, 1], [10.8, 36.0, 1], [10.8, 42.3, 1], [11.4, 37.6, 2], [11.8, 29.9, 2], [12.2, 32.4, 1], [12.2, 39.2, 2], [12.6, 31.3, 1], [13.1, 29.0, 1], [13.2, 34.1, 4], [13.4, 32.9, 1], [13.9, 33.4, 4], [14.2, 28.8, 4], [14.3, 37.1, 4], [15.1, 27.3, 6], [15.4, 28.0, 2], [16.6, 27.4, 4], [17.0, 28.4, 4], [17.4, 32.7, 4], [20.2, 43.2, 3], [20.5, 41.7, 1], [25.7, 34.8, 8], [26.2, 47.7, 2], [27.6, 47.6, 1], [27.7, 40.3, 1], [28.0, 15.6, 1], [28.1, 21.5, 1], [31.4, 40.6, 2], [32.5, 47.1, 2], [48.3, 51.5, 1], [50.5, 49.2, 2], [53.8, 49.3, 3], [81.4, 33.0, 1], [84.6, 32.6, 1], [305.8, 435.9, 16], [423.6, 601.9, 4]], "BEB_cross_section_Å²": {"8 eV": 0.0311, "10 eV": 0.441, "12 eV": 1.09, "15 eV": 3.6, "20 eV": 10.4, "30 eV": 20.6, "50 eV": 29.3, "70 eV": 31.4, "100 eV": 30.8, "200 eV": 24.6, "500 eV": 14.5, "1000 eV": 8.81}, "its_peak": {"eV": 76, "Å²": 31.5}, "BEB_rate_coefficient_for_Maxwellian_electrons_m³_per_s": {"kT = 2 eV": {"value": 7.7e-16, "with_the_methods'_highest_and_lowest_ionisation_energies": [7.7e-16, 9.2e-16]}, "kT = 3 eV": {"value": 5.8e-15, "with_the_methods'_highest_and_lowest_ionisation_energies": [5.8e-15, 6.3e-15]}, "kT = 5 eV": {"value": 3.8e-14, "with_the_methods'_highest_and_lowest_ionisation_energies": [3.8e-14, 4e-14]}, "kT = 10 eV": {"value": 2.1e-13, "with_the_methods'_highest_and_lowest_ionisation_energies": [2.1e-13, 2.1e-13]}}, "on_G₀W₀'s_levels": {"G₀W₀_levels_[binding_eV,kinetic_eV,electrons,make-up]": [[8.1, 41.4, 1, "53% Mo 4d"], [8.9, 45.5, 2, "64% N 2p"], [9.7, 41.8, 2, "48% N 2p"], [10.0, 39.8, 2, "39% N 2p, 30% Cl 3p"], [10.5, 39.4, 2, "29% N 2p, 24% Mo 4d"], [11.3, 28.5, 4, "64% Cl 3p"], [12.2, 34.1, 4, "60% C 2p, 24% H 1s"], [12.5, 34.0, 4, "54% C 2p, 26% H 1s"], [12.8, 31.9, 2, "39% Cl 3p, 22% C 2p"], [13.0, 37.3, 4, "41% C 2p, 24% H 1s"], [13.3, 29.4, 4, "56% C 2p, 40% H 1s"], [14.1, 27.9, 8, "56% C 2p, 33% H 1s"], [15.4, 28.2, 8, "64% C 2p, 23% H 1s"], [15.7, 33.5, 4, "49% C 2p"], [17.9, 43.8, 4, "26% C 2p, 21% H 1s"], [22.5, 35.6, 8, "47% C 2s, 32% H 1s"], [23.0, 48.4, 4, "32% N 2s, 25% C 2s"], [23.7, 15.9, 2, "90% Cl 3s"], [26.8, 43.5, 4, "45% C 2s, 24% N 2s"], [46.0, 50.4, 2, "98% Mo 4p", "DFT's"], [46.9, 49.7, 4, "95% Mo 4p", "DFT's"], [73.7, 33.1, 2, "95% Mo 4s", "DFT's"], [279.9, 435.5, 16, "99% C 1s", "DFT's"], [392.3, 601.3, 4, "100% N 1s", "DFT's"]], "BEB_cross_section_Å²": {"10 eV": 0.37, "12 eV": 1.62, "15 eV": 5.54, "20 eV": 13.9, "30 eV": 25.5, "50 eV": 34.7, "70 eV": 36.5, "100 eV": 35.4, "200 eV": 27.9, "500 eV": 16.3, "1000 eV": 9.83}, "its_peak": {"eV": 72, "Å²": 36.5}, "BEB_rate_coefficient_for_Maxwellian_electrons_m³_per_s": {"kT = 2 eV": 1e-15, "kT = 3 eV": 7.8e-15, "kT = 5 eV": 5e-14, "kT = 10 eV": 2.6e-13}, "agreement": "Its first level, at 8.06 eV, is 3% above ωB97M-V's vertical ionisation energy. Its peak is 16% above that on Hartree–Fock's levels, and its rate at kT = 3 eV is 36% above theirs."}, "in_ωB97M-V": {"dipole_moment_D": 3.76, "mean_polarisability_Å³": 26.7}, "atoms_in_ωB97X-D3(BJ)_Å": "Mo 0.000 0.000 0.000; C -2.475 2.992 1.216; C -2.257 1.512 1.557; C -1.867 1.351 3.031; C -3.516 0.694 1.236; N -1.189 1.014 0.717; H -1.560 3.571 1.412; H -2.735 3.106 0.152; H -3.291 3.412 1.825; H -0.928 1.885 3.241; H -1.722 0.289 3.278; H -2.654 1.756 3.687; H -3.778 0.793 0.172; H -4.366 1.047 1.842; H -3.349 -0.372 1.453; C -1.085 -2.735 2.280; C 0.374 -2.306 2.082; C 1.232 -3.503 1.651; C 0.935 -1.673 3.363; N 0.415 -1.313 1.029; H -1.496 -3.142 1.344; H -1.155 -3.511 3.059; H -1.702 -1.877 2.584; H 0.842 -3.938 0.719; H 2.271 -3.187 1.475; H 1.231 -4.282 2.431; H 1.972 -1.341 3.204; H 0.925 -2.403 4.188; H 0.334 -0.800 3.657; Cl 0.095 -0.247 -2.297", "notes_on_the_results": {"doubts": ["In the reference determinant of B2GP-PLYP-D3(BJ), Mo(NtBu)2Cl is a mixture of spins (⟨S²⟩ is 0.91, against 0.75 for a pure doublet), which makes B2GP-PLYP-D3(BJ) less sure."]}, "run_times": ["ωB97X-D3(BJ) relaxations of a neutral species, with its vibrations, and its single points in four functionals and with spin–orbit coupling, and its ions at that structure, its Hartree–Fock orbitals and its dipole in small fields, in PySCF (30 atoms): 4,177 s on 16 vCPUs (AMD EPYC).", "ωB97X-D3(BJ) single points of a neutral and its cation, with the neutral's Hartree–Fock orbitals and G0W0 levels, in PySCF (30 atoms): 1,391 s on 16 vCPUs (AMD EPYC)."]}